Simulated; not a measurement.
{"molecule": "Zr(OtBu)2", "what": "The cross section and rate for the ionisation of bis(tert-butoxo)zirconium by electrons, with its polarisability, in the gas", "formula": "C8H18O2Zr", "ligands": {"OtBu": "tert-butoxo"}, "about": "Each species is calculated as one molecule in vacuum, in its lowest form found. Molecules are chosen to fill series, and some have never been made.", "series": ["The ions of M(OtBu)2, in the gas", "The ions of ZrX2, in the gas", "The ions of Zr(OtBu)ₙ, in the gas"], "method": {"structure": "The lowest form found of the neutral, a singlet, from starts that the learned potential OrbMol-v2 proposed. It was relaxed in ωB97X-D3(BJ), in PySCF.", "cross_section": "The binary-encounter-Bethe (BEB) model of Kim and Rudd (Phys. Rev. A 50, 3954), a formula with no fitted constant, on the binding and kinetic energies of Hartree–Fock orbitals from PySCF 2.15.1. Those are in def2-TZVP. The level with the largest share (94%) of the orbital that ωB97X-D3(BJ)'s ion lacks is moved to ωB97M-V's vertical ionisation energy, as is any that lies above that, and the others keep Hartree–Fock's energies, which are often too deep. The rates depend strongly on those levels, so they're rougher than the peak. It's the total over all the ions that a collision gives, but leaves out excitation followed by autoionisation. Orbitals of like energies are listed together. Atoms beyond Ne have that basis uncontracted, and SBKJC core potentials, after Huo and Kim (Chem. Phys. Lett. 319, 576). Ionisation from those cores is left out.", "on_G₀W₀'s_levels": "The same sum, on ωB97X-D3(BJ)'s orbitals in that basis, with their binding energies from PySCF's G₀W₀ (density-fitted, by analytic continuation), and with no level moved. Each estimates a band of the photoelectron spectrum, without spin–orbit coupling, though beyond about 20 eV a real band often breaks up into satellites. Levels that DFT puts deeper than 40 eV only keep DFT's energies, and are marked so. A level's make-up is Löwdin's, in the free atoms' orbitals. Each spin has levels of its own, which only roughly stand for the ion's multiplets.", "dipole_and_polarisability": "ωB97M-V without its VV10 term, in PySCF, with all electrons in x2c-TZVPPall and diffuse functions. The polarisability is the electronic part alone, from the dipole in small static fields."}, "checks_against_measurements": ["On 1 measured peak cross section of a transition metal's compound, BEB on Hartree–Fock's levels is off by 0.30 Å² (2.0%), but that is too few to judge. BEB on G₀W₀'s levels is off by 9.7%.", "The rates, and the cross sections away from the peak, aren't checked.", "On 23 measured first photoelectron bands of transition metals' compounds (mostly closed shells), G₀W₀ is off by a mean of 0.25 eV (2.6%) and at most 0.7 eV, which passes the limit of 5% that was set beforehand. Their deeper levels aren't checked.", "On 16 measured polarisabilities (of hydrides, halides, three metallocenes and OsO4), ωB97M-V is off by a mean of 0.31 Å³ (3.6%), which passes the limit of 6% that was set beforehand, as do its trends. It had no case like this one, so this counts as unchecked."], "doubts": ["Some of these results are doubtful; see the notes after them."], "vertical_ionisation_energy_eV": {"ωB97M-V": 5.72, "PBE0-D3(BJ)": 5.6, "r²SCAN-D4": 5.56, "B2GP-PLYP-D3(BJ)": 5.59}, "Hartree–Fock_orbitals_[binding_eV,kinetic_eV,electrons]": [[6.6, 20.8, 2, "moved to the ionisation energy"], [11.8, 48.3, 8], [13.7, 37.1, 8], [14.0, 28.5, 4], [14.2, 41.1, 2], [14.5, 38.1, 2], [15.1, 29.6, 8], [16.9, 31.2, 8], [17.4, 35.4, 4], [20.4, 44.6, 2], [20.8, 44.4, 2], [25.5, 34.9, 8], [28.6, 43.2, 4], [35.2, 66.5, 4], [40.6, 42.1, 2], [41.9, 42.0, 4], [68.5, 27.7, 2], [305.7, 435.9, 16], [558.8, 794.4, 4]], "BEB_cross_section_Å²": {"8 eV": 1.5, "10 eV": 2.58, "12 eV": 3.42, "15 eV": 5.55, "20 eV": 11.3, "30 eV": 20.0, "50 eV": 27.3, "70 eV": 28.9, "100 eV": 28.2, "200 eV": 22.5, "500 eV": 13.3, "1000 eV": 8.08}, "its_peak": {"eV": 75, "Å²": 29.0}, "BEB_rate_coefficient_for_Maxwellian_electrons_m³_per_s": {"kT = 2 eV": {"value": 3.3e-15, "with_the_methods'_highest_and_lowest_ionisation_energies": [3.3e-15, 3.7e-15]}, "kT = 3 eV": {"value": 1.3e-14, "with_the_methods'_highest_and_lowest_ionisation_energies": [1.3e-14, 1.4e-14]}, "kT = 5 eV": {"value": 5.2e-14, "with_the_methods'_highest_and_lowest_ionisation_energies": [5.2e-14, 5.5e-14]}, "kT = 10 eV": {"value": 2.2e-13, "with_the_methods'_highest_and_lowest_ionisation_energies": [2.2e-13, 2.2e-13]}}, "on_G₀W₀'s_levels": {"G₀W₀_levels_[binding_eV,kinetic_eV,electrons,make-up]": [[5.8, 20.9, 2, "52% Zr 5s, 40% Zr 4d"], [10.4, 53.2, 4, "55% O 2p, 30% C 2p"], [10.6, 50.8, 4, "45% O 2p, 36% C 2p"], [12.6, 36.9, 8, "51% C 2p, 29% H 1s"], [13.1, 43.1, 2, "42% C 2p, 26% O 2p"], [13.2, 29.2, 4, "57% C 2p, 41% H 1s"], [13.5, 39.3, 2, "45% C 2p, 27% H 1s"], [14.1, 29.4, 8, "55% C 2p, 32% H 1s"], [15.5, 30.5, 8, "62% C 2p, 22% H 1s"], [15.9, 35.9, 4, "52% C 2p"], [18.2, 46.4, 2, "25% C 2p, 23% C 2s"], [18.5, 46.4, 2, "24% O 2p, 22% C 2s"], [22.5, 35.7, 8, "47% C 2s, 32% H 1s"], [24.7, 45.2, 4, "49% C 2s"], [29.7, 66.9, 4, "54% O 2s"], [36.5, 41.3, 4, "98% Zr 4p"], [37.0, 41.2, 2, "87% Zr 4p"], [60.5, 27.8, 2, "98% Zr 4s", "DFT's"], [279.8, 435.5, 16, "99% C 1s", "DFT's"], [522.7, 793.8, 4, "100% O 1s", "DFT's"]], "BEB_cross_section_Å²": {"8 eV": 1.42, "10 eV": 2.48, "12 eV": 3.78, "15 eV": 6.96, "20 eV": 14.0, "30 eV": 23.8, "50 eV": 31.6, "70 eV": 33.1, "100 eV": 32.0, "200 eV": 25.3, "500 eV": 14.8, "1000 eV": 8.97}, "its_peak": {"eV": 72, "Å²": 33.1}, "BEB_rate_coefficient_for_Maxwellian_electrons_m³_per_s": {"kT = 2 eV": 3.3e-15, "kT = 3 eV": 1.4e-14, "kT = 5 eV": 6.1e-14, "kT = 10 eV": 2.6e-13}, "agreement": "Its first level, at 5.78 eV, is 1% above ωB97M-V's vertical ionisation energy without its spin–orbit shift. Its peak is 14% above that on Hartree–Fock's levels, and its rate at kT = 3 eV is 10% above theirs."}, "in_ωB97M-V": {"dipole_moment_D": 2.09, "mean_polarisability_Å³": 29.1}, "atoms_in_ωB97X-D3(BJ)_Å": "Zr 0.000 0.000 0.000; C -0.587 4.168 -0.411; C 0.101 3.045 -1.189; C 1.601 3.311 -1.325; C -0.547 2.852 -2.561; O -0.067 1.842 -0.449; H -1.658 3.944 -0.288; H -0.137 4.270 0.588; H -0.488 5.129 -0.940; H 2.063 3.400 -0.330; H 1.786 4.242 -1.883; H 2.088 2.481 -1.861; H -0.455 3.765 -3.171; H -1.616 2.613 -2.447; H -0.060 2.024 -3.100; C 0.617 -3.155 -2.649; C 1.406 -1.907 -2.247; C 1.404 -0.872 -3.375; C 2.835 -2.268 -1.838; O 0.761 -1.333 -1.116; H 1.078 -3.645 -3.521; H -0.419 -2.884 -2.904; H 0.592 -3.873 -1.815; H 0.370 -0.591 -3.631; H 1.891 -1.271 -4.278; H 1.945 0.034 -3.060; H 3.378 -1.366 -1.517; H 3.380 -2.726 -2.679; H 2.821 -2.981 -1.000", "notes_on_the_results": {"doubts": ["In ωB97M-V, Zr(OtBu)2 is a mixture of spins (⟨S²⟩ is 0.44, against 0.00 for a pure singlet), and no energy is corrected for that."]}, "run_times": ["ωB97X-D3(BJ) relaxations of a neutral species, with its vibrations, and its single points in four functionals and with spin–orbit coupling, and its ions at that structure, its Hartree–Fock orbitals and its dipole in small fields, in PySCF (29 atoms): 3,965 s on 16 vCPUs (AMD EPYC).", "ωB97X-D3(BJ) single points of a neutral and its cation, with the neutral's Hartree–Fock orbitals and G0W0 levels, in PySCF (29 atoms): 732 s on 16 vCPUs (Intel Xeon)."]}